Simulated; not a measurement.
{"formula": "BaMg2H6", "space_group": "P4/mmm", "property": "refractive index and optical absorption", "method": {"name": "r²SCAN by independent particles, moved to HSE06's gap, without excitons, local fields, phonons or spin–orbit coupling", "program": "dft", "known_error": "In our tests on 54 crystals with direct gaps over 1.2 eV, it missed the refractive index measured below the gap by 3% on average, while Abbe numbers were about a quarter too high, and absorption near the edge was often only half the measured."}, "notes": ["The onsets share the error of HSE06's gap. In our tests on 150 semiconductors to which it gave 1 to 4 eV, HSE06 missed the measured gap by 0.3 eV on average, and was up to about 1 eV too narrow in ionic ones.", "The remaining notes are on the crystal's structure and ground state.", "The gap in r²SCAN is typically 20 to 30% too narrow, by our tests."], "values": {"refractive_index_at_long_wavelengths": 1.85, "electronic_permittivity": 3.44, "refractive_index_at_589_nm": 1.91, "refractive_index_at_589_nm_by_polarisation": {"across c": 1.92, "along c": 1.88}, "birefringence_at_long_wavelengths": 0.036, "birefringence_at_589_nm": 0.043, "abbe_number": 22, "onset_of_direct_absorption_at_1_per_μm_eV": 3.98, "onset_above_band_gap_eV": 0.51, "onset_of_direct_absorption_at_10_per_μm_eV": 5.59, "direct_absorption_at_589_nm_per_μm": 0, "efficiency_of_an_ideal_solar_cell_0.5_μm_thick_by_direct_absorption_percent": 0.0}, "structure": {"cell": {"a": 3.873, "c": 8.284}, "sites": [["Ba", "1a", 0, 0, 0], ["Mg", "2h", 0.5, 0.5, 0.283], ["H", "1c", 0.5, 0.5, 0], ["H", "1d", 0.5, 0.5, 0.5], ["H", "4i", 0, 0.5, 0.226]], "relaxed_in": "r²SCAN", "starting_structure": "a calculated one, made by putting other elements into a structure from the Materials Project or the Crystallography Open Database and relaxing it with the learned potential PET-OMat"}, "ground_state": {"method": "r²SCAN", "program": "dft", "energy_above_hull_meV_per_atom": 36, "magnetic_order": "none"}, "notes_on_the_results": {"notes": ["Every transition is moved up by 0.50 eV, which makes the least direct gap 3.89 eV, as in HSE06. The band gap in HSE06 is 3.48 eV, and without phonons nothing is absorbed between the two.", "The transition across r²SCAN's least direct gap, at X, is weak: its Kane energy 2|p|²/m is 0.97 eV, as a mean over polarisations (1.5 across c and 0.00 along c). The first transition at that point whose mean Kane energy is 1 eV or more lies 1.40 eV higher.", "Some polarisation reaches 1 per μm at 3.94 eV, and at 5.16 eV all of them do, a spread of 1.22 eV. By axis, it is first reached at 3.94 eV across c and 5.16 eV along c.", "Up to 11 eV, the mean ε₂, smoothed by 0.1 eV, has a peak of 8.0 at 6.4 eV."]}, "run_times": {"this_property": ["HSE06 single point with band energies (9 atoms, 75 k-points, bands at 4 k-points): 23 s on 16 vCPUs (Intel Xeon).", "r²SCAN single point with independent-particle optics (9 atoms, 128 k-points, 51 bands, k·p interpolation between the k-points): 31 s on 4 vCPUs (Intel Xeon).", "r²SCAN single point with independent-particle optics (9 atoms, 128 k-points, 1 k-point for the optics, 20 empty bands): 8 s on 4 vCPUs (Intel Xeon).", "Together these used 8.7 vCPU-minutes."]}}